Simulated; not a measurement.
{"formula": "ScV2Pd9", "space_group": "P4/mmm", "property": "relaxed structure and formation energy", "method": {"name": "r²SCAN", "program": "dft", "known_error": "On magnetic metals in our tests, it missed measured formation enthalpies by 0.08 eV per atom and volumes by 2% on average. Its competing phases and elements may have used any of our builds. Put on one zero, their energies agreed within 0.13 meV per atom in nine of ten, but about one magnetic run in fifty ended in another state."}, "notes": ["A learned potential took the relaxation's first steps, and DFT finished it. No distortion of lower symmetry was looked for, except any that an order of spins or orbitals brings, so the crystal may be unstable against one.", "The hull is built from a list of measured and predicted phases of these elements, in the same method. Most of those were relaxed by a learned potential and then loosely by DFT, which in a few left the potential's cell as it was.", "In our tests the cohesive energies of 22 transition metals missed by 0.4 eV per atom on average, and a compound carries its elements' errors in proportion.", "The states at the Fermi level are averaged over about 0.1 eV.", "A label such as Pd1 counts that element's sites, in the structure's order.", "The formation energy is relative to hcp Sc (ferromagnetic in r²SCAN, unlike the real metal; the moments lower that metal by about 40 meV per Sc atom), bcc V and fcc Pd (ferromagnetic in r²SCAN, unlike the real metal; the moments lower that metal by about 10 meV per Pd atom).", "Our list of phases has no other structure of this formula, so none was compared.", "r²SCAN can give a metal moments that are too large, or that the real one lacks, and can choose the wrong order."], "values": {"formation_energy_eV_per_atom": -0.474, "energy_above_hull_meV_per_atom": 2, "cohesive_energy_eV_per_atom": 4.66, "band_gap_eV": 0.0, "states_at_fermi_level_per_eV_per_atom": 0.52, "unenhanced_sommerfeld_coefficient_mJ_per_K2_per_mol_of_atoms": 1.23, "density_g_per_cm3": 10.23, "volume_Å3_per_atom": 14.94, "magnetic_order": "antiferromagnetic", "kind_of_order_is_decided_in_this_method": true, "net_moment_μB_per_formula_unit": 0.0, "dimensions_of_bonding": 3, "is_polar": false, "nearest_neighbours_Å": {"V–Pd": 2.71, "Pd–Pd": 2.74, "Sc–Pd": 2.76}, "neighbours": {"Sc": "12 Pd (4 at 2.76 and 8 at 2.83 Å) [cuboctahedron]", "V": "12 Pd (4 at 2.71, 4 at 2.76 and 4 at 2.77 Å) [cuboctahedron]", "Pd1": "4 Sc at 2.76 Å and 8 Pd at 2.83 Å [cuboctahedron]", "Pd2": "8 Pd (4 at 2.74 and 4 at 2.76 Å) and 4 V at 2.77 Å [cuboctahedron]", "Pd3": "8 Pd at 2.74 Å and 4 V at 2.76 Å [cuboctahedron]", "Pd4": "2 V at 2.71 Å, 8 Pd (2 at 2.74, 4 at 2.76 and 2 at 2.83 Å) and 2 Sc at 2.83 Å [cuboctahedron]"}, "shortest_distances_of_other_pairs_Å": {"Sc–Sc": 3.9, "V–V": 3.9, "Sc–V": 3.94}, "lowest_mixture_of_other_formulas": [{"formula": "VPd3", "space_group": "I4/mmm", "share_of_atoms": 0.5, "formation_energy_eV_per_atom": -0.278, "structure_is_from": "the Materials Project"}, {"formula": "Sc2VPd9", "space_group": "P4/mmm", "share_of_atoms": 0.5, "formation_energy_eV_per_atom": -0.676, "structure_is_from": "Alexandria"}], "energy_above_that_mixture_meV_per_atom": 2}, "structure": {"cell": {"a": 3.897, "c": 11.811}, "sites": [["Sc", "1a", 0, 0, 0], ["V", "2g", 0, 0, 0.3332], ["Pd", "1c", 0.5, 0.5, 0], ["Pd", "2e", 0, 0.5, 0.5], ["Pd", "2h", 0.5, 0.5, 0.3364], ["Pd", "4i", 0, 0.5, 0.1736]], "relaxed_in": "r²SCAN", "before_relaxation": {"source": "a calculated one from the Alexandria database", "space_group": "P4/mmm", "cell": {"a": 3.928, "c": 11.834}, "sites": [["Sc", "1a", 0, 0, 0], ["V", "2g", 0, 0, 0.3335], ["Pd", "1c", 0.5, 0.5, 0], ["Pd", "2e", 0, 0.5, 0.5], ["Pd", "2h", 0.5, 0.5, 0.3374], ["Pd", "4i", 0, 0.5, 0.1752]]}}, "run_times": {"relaxation_and_ground_state": ["The learned potential PET-OMat, first guess at the structure, which DFT may not use (12 atoms): 9 s on 4 vCPUs (AMD EPYC).", "r²SCAN single point, 4 runs (12 atoms): from 9 s (256 k-points, light settings) to 32 s (256 k-points, spin-polarised, light settings) on 4 vCPUs (AMD EPYC), summing to 85 s.", "r²SCAN single point, 15 runs (spin-polarised): from 11 s (24 atoms, 128 k-points, light settings) to 72 s (24 atoms, 400 k-points) on 16 vCPUs (AMD EPYC), summing to 8.2 min.", "r²SCAN relaxation, 5 runs (spin-polarised): from 17 s (12 atoms, 196 k-points, 5 steps) to 98 s (24 atoms, 400 k-points, 5 steps) on 16 vCPUs (AMD EPYC), summing to 3.8 min.", "r²SCAN single point (24 atoms, 294 k-points, spin-polarised): 5.6 min on 32 vCPUs (AMD EPYC).", "r²SCAN single point (24 atoms, 243 k-points, spin-polarised): 7.5 min on 16 vCPUs (AMD EPYC).", "r²SCAN relaxation (24 atoms, 100 k-points, spin-polarised, 4 steps): 12 min on 16 vCPUs (AMD EPYC).", "r²SCAN single point with band energies, 2 runs (24 atoms, 243 k-points, bands at 65 k-points, spin-polarised): 42 to 71 s each on 16 vCPUs (AMD EPYC).", "Together these used 12 vCPU-hours."]}}